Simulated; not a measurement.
{"formula": "Pd2In3", "space_group": "P-3m1", "property": "orbital make-up of the electronic states", "method": {"name": "r²SCAN, with Löwdin's projections of the states", "program": "our DFT code", "known_error": "In our tests on 61 crystals, our DFT code and VASP agreed within 0.05 eV on a centre and 1 point on a share nine times in ten, but another choice of orbitals often changes a share by 10 to 60% of itself, and typically moves a centre by 0.1 eV, or by 0.3 for an early metal's d and 0.7 for a metal's p."}, "notes": ["Our DFT code projects the states on free atoms' orbitals, made orthogonal by Löwdin's method, and our own script averages over energy, so counts and shares are approximate.", "A shell's centre is the mean energy of the middle 80% of its filled states, over all its element's atoms, and its marks are the means around their 10% and 90% points. Its count includes its share of the bonds, so a formally empty shell has one too.", "Energies are from the Fermi level, and states are counted down to −12 eV, or −17 for In 5s and In 5p. A shell may have gaps between its marks, so its centre is a mean and needn't be a level. Weight in a distant band can pull a mark far out, and the centre too.", "Densities of states are of both spins, and are converged to about 5%, except beside narrow peaks and in dips. Those at the Fermi level are averaged over about 0.1 eV, so beside a steep edge they take in its tail.", "The rest of the states lies in shells that aren't named, such as most elements' outer s, or in no orbital, as between the atoms. Most metals' empty p shells aren't projected on, so their neighbours' counts and shares take in part of that weight.", "These states are calculated without spin–orbit coupling, which would split In 5p."], "values": {"filled_shells": {"Pd 4d": {"electrons_per_atom": 9.3, "centre_eV": -3.43, "lower_mark_eV": -4.9, "upper_mark_eV": -2.1}, "In 5s": {"electrons_per_atom": 1.0, "centre_eV": -6.15, "lower_mark_eV": -8.6, "upper_mark_eV": -1.8}, "In 5p": {"electrons_per_atom": 2.0, "centre_eV": -3.47, "lower_mark_eV": -7.4, "upper_mark_eV": -0.7}}, "states_at_the_fermi_level_per_eV_per_atom": 0.27, "mean_states_per_eV_per_atom_in_ranges_from_the_fermi_level": {"−1.5 to 0 eV": 0.39, "−0.3 to 0 eV": 0.28, "0 to 0.3 eV": 0.25, "0 to 1.5 eV": 0.27}, "shares_at_the_fermi_level_percent": {"In 5p": 56, "Pd 4d": 25, "In 5s": 13, "the rest": 6}, "states_at_the_fermi_level_per_eV_per_atom_of_its_element": {"Pd 4d": 0.17, "In 5s": 0.056, "In 5p": 0.25}}, "structure": {"cell": {"a": 4.562, "c": 5.537}, "sites": [["Pd", "2d", "1/3", "2/3", 0.1493], ["In", "1a", 0, 0, 0], ["In", "2d", "1/3", "2/3", 0.6445]], "relaxed_in": "r²SCAN", "starting_structure": "a calculated one from the Materials Project"}, "ground_state": {"method": "r²SCAN", "program": "our DFT code", "energy_above_hull_meV_per_atom": 0, "magnetic_order": "none"}, "notes_on_the_results": {"notes": ["Within 1.5 eV of the Fermi level the density of states, per eV and atom and averaged over about 0.1 eV, is highest (0.49) at the lower end of that range. Within 1.5 eV of the Fermi level it is lowest (0.21) at +0.90 eV."]}, "run_times": {"this_property": ["Our DFT code, r²SCAN single point with density of states (5 atoms, 567 k-points, 3,468-point k-mesh for the density of states): 34 s on 4 vCPUs (AMD EPYC)."]}}